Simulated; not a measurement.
{"formula": "C5H14N2O7Se2V", "space_group": "P2_1", "property": "refractive index and optical absorption", "method": {"name": "r²SCAN+rVV10 by independent particles, moved to HSE06's gap, without excitons, local fields, phonons or spin–orbit coupling", "program": "dft", "known_error": "We have no test on magnets, and in our tests on 54 other crystals with direct gaps over 1.2 eV, it missed the refractive index measured below the gap by 3% on average."}, "notes": ["In a magnet one shift for all transitions is crude, and those within an ion's own shell, which colour many such crystals, are missing. Local fields would lower the index and the absorption most for light polarised perpendicular to its layers. In our tests on four layered semiconductors, that index less the one within the layers was 0.2 to 0.6 too high, so a large birefringence may be half the real one, and a small one many times too small or of the wrong sign.", "The onsets share the error of HSE06's gap. In our tests on seven magnetic oxides of Ti or V, HSE06's gap was 0.9 to 2.2 eV wider than the measured one.", "Coordinates of k are in the reciprocal axes of the conventional cell.", "The remaining notes are on the crystal's structure and ground state.", "Without a U, the gap in r²SCAN+rVV10 of a compound with moments on an open d shell can be several times too narrow.", "r²SCAN+rVV10 can choose the wrong magnetic order, or give one to a crystal that really has none."], "caution": "Some of these results are doubtful; see the notes after them.", "structure": {"cell": {"a": 7.861, "b": 8.545, "c": 8.705, "beta": 90.24}, "sites": [["N", "2a", 0.0933, 0, 0.1793], ["N", "2a", 0.1093, 0.7464, 0.6985], ["H", "2a", 0.0572, 0.4986, 0.3809], ["H", "2a", 0.1018, 0.4732, 0.1863], ["H", "2a", 0.1156, 0.2081, 0.4244], ["H", "2a", 0.123, 0.5596, 0.9505], ["H", "2a", 0.1295, 0.9416, 0.2814], ["H", "2a", 0.1372, 0.3791, 0.8457], ["H", "2a", 0.1403, 0.2143, 0.0726], ["H", "2a", 0.1537, 0.5244, 0.602], ["H", "2a", 0.1548, 0.8057, 0.7962], ["H", "2a", 0.1543, 0.9365, 0.0899], ["H", "2a", 0.16, 0.8011, 0.5997], ["H", "2a", 0.2658, 0.4412, 0.3232], ["H", "2a", 0.2988, 0.1541, 0.205], ["H", "2a", 0.3136, 0.5923, 0.7298], ["V", "2a", 0.3978, 0.1477, 0.7498], ["C", "2a", 0.08, 0.2568, 0.3122], ["C", "2a", 0.0938, 0.5, 0.8426], ["C", "2a", 0.1302, 0.4276, 0.3007], ["C", "2a", 0.1619, 0.1611, 0.1854], ["C", "2a", 0.1768, 0.5846, 0.7107], ["O", "2a", 0.1945, 0.1587, 0.7593], ["O", "2a", 0.2223, 0.8725, 0.4364], ["O", "2a", 0.2476, 0.828, 0.9686], ["O", "2a", 0.4429, 0.9435, 0.6515], ["O", "2a", 0.4822, 0.0472, 0.9378], ["O", "2a", 0.4713, 0.2412, 0.5548], ["O", "2a", 0.4856, 0.3419, 0.8452], ["Se", "2a", 0.4296, 0.921, 0.4546], ["Se", "2a", 0.4604, 0.8473, 0.9623]], "relaxed_in": "r²SCAN+rVV10", "starting_structure": "a measured one from the Crystallography Open Database"}, "values": {"refractive_index_at_long_wavelengths": 1.7, "electronic_permittivity": 2.9, "refractive_index_at_589_nm": 1.72, "refractive_index_at_589_nm_by_polarisation": {"along b": 1.7, "at 24° from c": 1.71, "at 25° from a": 1.76}, "birefringence_at_long_wavelengths": 0.052, "birefringence_at_589_nm": 0.054, "abbe_number": 46, "onset_of_direct_absorption_at_1_per_μm_eV": 4.31, "onset_above_band_gap_eV": 0.28, "onset_of_direct_absorption_at_10_per_μm_eV": 6.44, "direct_absorption_at_589_nm_per_μm": 0, "efficiency_of_an_ideal_solar_cell_0.5_μm_thick_by_direct_absorption_percent": 0.0}, "ground_state": {"method": "r²SCAN+rVV10", "program": "dft", "energy_above_hull_meV_per_atom": 220, "magnetic_order": "ferromagnetic", "kind_of_order_is_decided_in_this_method": false}, "notes_on_the_results": {"notes": ["Every transition is moved up by 1.89 eV, which makes the least direct gap 4.07 eV, as in HSE06. The band gap in HSE06 is 4.03 eV, and without phonons nothing is absorbed between the two.", "The transition across r²SCAN+rVV10's least direct gap, at the zone-boundary point k = (0.5, 0, 0), is forbidden or nearly so: its Kane energy 2|p|²/m is under 0.01 eV. The first transition at that point whose mean Kane energy is 1 eV or more lies 2.63 eV higher.", "Some polarisation reaches 1 per μm at 4.28 eV, but from 4.62 to 4.83 eV none does, and only at 6.21 eV do they all. The first polarisation lies along b and the last along a, 90° apart. In between, the strongest absorption falls back to 0.45 per μm, at 4.68 eV.", "Up to 11 eV, the mean ε₂, smoothed by 0.1 eV, has peaks of 1.5 at 7.0 eV and 3.0 at 8.3 eV.", "A weaker band lies below the main absorption, and the onset at 1 per μm may be either's.", "The remaining notes are on the crystal's structure and ground state.", "The magnetic order is undecided, since the lowest states are too close to rank with confidence."]}, "run_times": {"this_property": ["HSE06 single point with band energies (62 atoms, 16 k-points, bands at 6 k-points, spin-polarised): 1.8 min on 32 vCPUs (AMD EPYC).", "r²SCAN+rVV10 single point with independent-particle optics (62 atoms, 72 k-points, 36-point k-mesh for the optics, 287 bands, k·p interpolation between the k-points, spin-polarised): 3.5 min on 16 vCPUs (AMD EPYC).", "r²SCAN+rVV10 single point with independent-particle optics (62 atoms, 72 k-points, 1 k-point for the optics, 90 empty bands, spin-polarised): 2.6 min on 16 vCPUs (AMD EPYC).", "Together these used 2.6 vCPU-hours."]}}